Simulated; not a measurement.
{"formula": "MgCdGa4S8", "space_group": "P-4", "property": "orbital make-up of the electronic states", "method": {"name": "r²SCAN, with Löwdin's projections of the states", "program": "our DFT code", "known_error": "In our tests on 61 crystals, our DFT code and VASP agreed within 0.05 eV on a centre and 1 point on a share nine times in ten, but another choice of orbitals often changes a share by 10 to 60% of itself, and typically moves a centre by 0.1 eV, or by 0.3 for an early metal's d and 0.7 for a metal's p."}, "notes": ["Our DFT code projects the states on free atoms' orbitals, made orthogonal by Löwdin's method, and our own script averages over energy, so counts and shares are approximate.", "A shell's centre is the mean energy of the middle 80% of its filled states, over all its element's atoms, and its marks are the means around their 10% and 90% points. Its count includes its share of the bonds, so a formally empty shell has one too.", "In our tests against measurement (in arXiv:1505.05245 and arXiv:2007.11150), r²SCAN put the d states of Zn and Cd 1.6 to 3.2 eV too high.", "Energies are from the valence-band top, and states are counted down to −17 eV. A shell may have gaps between its marks, so its centre is a mean and needn't be a level. Weight in a distant band can pull a mark far out, and the centre too.", "The shares of the highest filled and the lowest empty state are means over any states that are degenerate with them. Those within 0.3 eV can differ, since a flatter band nearby can outweigh that state.", "The remaining notes are on the crystal's structure and ground state.", "The gap in r²SCAN is typically 20 to 30% too narrow, by our tests."], "caution": "Some of these results are doubtful; see the notes after them.", "values": {"filled_shells": {"Cd 4d": {"electrons_per_atom": 10.0, "centre_eV": -7.43, "lower_mark_eV": -7.6, "upper_mark_eV": -7.0}, "Ga 4s": {"electrons_per_atom": 1.0, "centre_eV": -7.23, "lower_mark_eV": -12.9, "upper_mark_eV": -4.1}, "Ga 4p": {"electrons_per_atom": 1.7, "centre_eV": null, "lower_mark_eV": null, "upper_mark_eV": -1.5}, "S 3p": {"electrons_per_atom": 4.8, "centre_eV": -1.94, "lower_mark_eV": -4.9, "upper_mark_eV": -0.3}}, "shares_within_0.3_eV_of_the_valence_band_top_percent": {"S 3p": 94, "Ga 4p": 1, "Cd 4d": 1, "the rest": 3}, "shares_within_0.3_eV_of_the_conduction_band_bottom_percent": {"Ga 4s": 27, "S 3p": 20, "Ga 4p": 1, "the rest": 52}, "shares_of_the_highest_filled_state_percent": {"S 3p": 94, "Ga 4p": 1, "Cd 4d": 1, "the rest": 3}, "shares_of_the_lowest_empty_state_percent": {"Ga 4s": 27, "S 3p": 16, "the rest": 56}}, "structure": {"cell": {"a": 5.563, "c": 10.202}, "sites": [["Mg", "1a", 0, 0, 0], ["Cd", "1d", 0.5, 0.5, 0.5], ["Ga", "1b", 0, 0, 0.5], ["Ga", "1c", 0.5, 0.5, 0], ["Ga", "2g", 0, 0.5, 0.2482], ["S", "4h", 0.2288, 0.2326, 0.3635], ["S", "4h", 0.2603, 0.7323, 0.1307]], "relaxed_in": "r²SCAN", "starting_structure": "a calculated one, made by putting other elements into a structure from the Materials Project or the Crystallography Open Database and relaxing it with the learned potential PET-OMat"}, "ground_state": {"method": "r²SCAN", "program": "our DFT code", "energy_above_hull_meV_per_atom": 4, "magnetic_order": "none"}, "notes_on_the_results": {"notes": ["Part of Ga 4p lies far down, among the s bands, which pull its lower mark down to −12.2 eV, and can pull its centre too, which comes out at −5.68 eV, so neither is given as a value.", "The rest of the states lies in shells that aren't named, such as most elements' outer s, or in no orbital, as between the atoms. At the conduction-band bottom it is so large that the named shells are a poor description. Most metals' empty p shells aren't projected on, so their neighbours' counts and shares take in part of that weight."]}, "run_times": {"this_property": ["Our DFT code, r²SCAN single point with density of states (14 atoms, 75 k-points, 600-point k-mesh for the density of states): 57 s on 16 vCPUs (Intel Xeon)."]}}